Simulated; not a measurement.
{"formula": "MoP", "space_group": "P-6m2", "property": "dilute substitutional solute", "of": {"solute": "Zr"}, "method": {"name": "r²SCAN supercell, relaxed in a fixed cell and corrected for its strain", "program": "dft", "known_error": "In pure non-magnetic metals, plain r²SCAN missed 22 measured heats of solution by 0.13 eV on average and up to 0.5, 32 changes of volume by 0.6 Å³ and up to 3.8, with transition metals' the worst, and 18 bindings with a vacancy by 0.07 eV and up to 0.2, and all three heats at saturation were 0.3 to 0.7 eV too high; no compound was checked."}, "notes": ["One atom of Zr took the place of one of Mo or P in a supercell of 54 atoms that repeats every 9.5 Å, and the atoms were relaxed in the fixed cell. Each of two unlike sites was calculated.", "No site between the atoms was calculated. Each relaxation kept its starting symmetry, so a lower form with less would have been missed. Zero-point motion and the entropy of vibrations are left out."], "values": {"replaces": "Mo", "heat_of_solution_from_its_element_eV": -1.94, "chemical_potential_of_the_replaced_atom_for_that_heat_from_its_element_eV": -1.16, "heat_of_solution_at_saturation_eV": 0.92, "change_of_volume_Å3_per_solute_atom": 7.4, "strongest_binding_with_a_neighbouring_vacancy_that_is_not_rare_at_that_chemical_potential_eV": 0.21, "that_vacancy_is_of": "Mo"}, "structure": {"cell": {"a": 3.235, "c": 3.182}, "sites": [["Mo", "1a", 0, 0, 0], ["P", "1d", "1/3", "2/3", 0.5]], "relaxed_in": "r²SCAN", "starting_structure": "a measured one from the Crystallography Open Database"}, "ground_state": {"method": "r²SCAN", "program": "dft", "energy_above_hull_meV_per_atom": 0, "magnetic_order": "none"}, "notes_on_the_results": {"notes": ["Its heat of solution on Mo is −1.94 eV, counted from ω-Zr (space group P6/mmm, lower in r²SCAN than its usual form), so dissolving it gives off heat. That is for the growth of the host that favours the solute most, with a chemical potential, counted from the element at 0 K, of −1.16 eV for Mo, in equilibrium with solid MoP₂ from the Materials Project. It would be 3.16 eV on P, in the growth that favours each. So those differences aren't site preferences. In a growth in which the host is poorest in Mo, the Zr prefers the site of Mo to that of P by 6.26 eV. In a growth in which the host is poorest in P, the Zr prefers the site of Mo to that of P by 3.94 eV. At saturation the heat on Mo is 0.92 eV, with chemical potentials, counted from the elements at 0 K, of −1.80 eV for Zr and −0.11 eV for Mo, in equilibrium with solid ZrP from the Materials Project. The higher that is, the less dissolves.", "Relaxing moves the nearest atoms: 6 P by 0.08 Å outwards on average. By the cell's stress and the host's bulk modulus, each atom of Zr would swell the crystal by 7.4 Å³, or 51% of a mean atom's volume. For the fixed cell's strain, 0.03 eV has been taken off its energy there. The Zr has next to no moment.", "Its binding energy with a vacancy of Mo at 3.23 Å is 0.21 eV, so they attract. There the Zr, which is on Mo, moves 0.04 Å towards the empty site. With other neighbours it is 0.15 eV for P at 2.45 Å and −0.25 eV for Mo at 3.18 Å. Each is counted from the solute and the vacancy in cells of their own, with every cell corrected for its strain. A lone vacancy takes 1.27 eV on Mo and 2.91 eV on P, in the growth for which the heat of solution is given. A kind that takes over 0.3 eV more than the cheapest is rare, and its binding doesn't count."]}, "run_times": {"this_property": ["Choice of a supercell: 3 s on 16 vCPUs (AMD EPYC).", "r²SCAN single point, 3 runs (2 atoms, 18×18×18 k-mesh): 6 to 9 s each on 4 vCPUs (AMD EPYC), summing to 21 s.", "r²SCAN single point, 17 runs: from 35 s (54 atoms, 3×3×3 k-mesh, spin-polarised) to 2.7 min (53 atoms, 6×6×6 k-mesh) on 16 vCPUs (AMD EPYC), summing to 19 min.", "r²SCAN relaxation in a fixed cell, 14 runs (3×3×3 k-mesh): from 23 s (54 atoms, 4 steps) to 50 s (53 atoms, 5 steps) on 16 vCPUs (AMD EPYC), summing to 8.1 min.", "Together these used 7.3 vCPU-hours.", "Its runs, timed or not, include those on the perfect crystal, but not any shared ones behind its elements' energies and its competing phases."]}}